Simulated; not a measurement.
{"material": "amorphous SiO₂/largely crystalline HfO₂ with an oxide layer of 75% Ga and 25% Y", "family": "dipole layers between amorphous silica and largely crystalline hafnia", "design": {"dopant": "Ga", "codopant": "Y", "share": 25}, "added_cations_1e14_per_cm2": {"Ga": 5.44, "Y": 1.81}, "method": "Learned potentials made this structure. NEP89 quenched the two films, and PET-MAD relaxed them, and then, with every mass set to 25 u, melted the middle of the stack at 5000 K, held it at 3200 K for 4.5 ps, cooled it to 1400 K in 9 ps and then to 100 K, and relaxed it. r²SCAN at 500 eV (PAW, Γ point, dipole correction) then relaxed it for up to 12 steps, towards 0.12 eV/Å. Atoms tagged 0 stayed where the potentials put them, and those tagged 2 moved as one body. The undoped stacks' and crystalline oxides' values were calculated beforehand in the DFT code, with the same PAW files. A threshold shift is the vacuum step of a blank, which is the same stack with a layer of HfO₂, less this stack's.", "check_against_measurements": "This method missed its check: for six elements, differences between mean shifts were 0.32 V off, where 0.25 was allowed and predicting no change gives 0.44. That supports a large change's direction, and not its size. The other quantities are unchecked. No measured shift was compared for Ga. Measured with Y alone, in other stacks: −0.14 V for 0.1 nm of its oxide, and −0.22 V for 0.7 nm (Zheng et al., IEEE Transactions on Electron Devices, 2022).", "limits": "There is no silicon channel, gate metal or fixed charge, and the layer was put at the interface by hand. The potentials have no explicit long-range electrostatics. PET-MAD's energies favour large dipoles more than r²SCAN's do, so it probably exaggerates differences between layers. The slab's free faces can set its gap. The melt's height is fixed by an assumed volume for each oxide, which the added thickness mostly repeats.", "note": "This is one small glass. Its step scatters from glass to glass by 0.6 to 1.2 V, depending on the layer, so only the mean of many is a prediction. A state's shares are as the DFT code divides it among the atoms, and another division would give other shares.", "zero_of_the_shifts": "The blank only adds HfO₂ to HfO₂, which should shift nothing, yet its vacuum step lies 0.26 ± 0.05 V from that of the stack with no layer, for an unknown cause. So the zero of these shifts is unsure by about that much, and those from the blank were mostly more negative than the measured ones. This layer's mean shift is negative from the blank and positive from the stack with no layer, so the calculation doesn't show which way it moves a threshold.", "threshold_shift_of_all_cells_V": {"mean": -0.03, "standard_error": 0.063, "cells": 128, "mean_from_the_stack_with_no_layer": 0.234}, "r2SCAN": {"vacuum_step_hafnia_less_silica_eV": -2.643, "slab_gap_eV": 3.68, "highest_filled_state_shares": {"O": 0.95, "Si": 0.04, "Hf": 0.0, "Ga": 0.01, "Y": 0.0}, "lowest_empty_state_shares": {"O": 0.54, "Si": 0.0, "Hf": 0.33, "Ga": 0.1, "Y": 0.02}, "threshold_shift_V": 1.118, "largest_force_left_eV_per_angstrom": 0.077, "dopants": {"Ga": {"effective_coordination_number": 4.07, "oxygen_bond_angstrom": 1.863, "share_of_its_oxygens_on_Si": 0.3, "share_of_its_oxygens_on_Hf": 0.65}, "Y": {"effective_coordination_number": 4.44, "oxygen_bond_angstrom": 2.242, "share_of_its_oxygens_on_Si": 0.56, "share_of_its_oxygens_on_Hf": 0.67}}, "Si_O_Si_bridges": 42, "oxygens_on_one_Si": 12, "O_O_bonds": 0}, "structure_from_the_learned_potentials": {"cell_angstrom": [10.5, 10.5, 29.0], "elements": "O Si Si O O O Si O O O O Si O Si Si O Si Si O O O Si Si O O O O O O O O O Si O O O Si Si O O O Si O O O O Si O Si O Si O O O O Si O O Si Si O O Si Si O O Si O Si O O O Hf O O Hf O O Hf O O O Hf Hf Hf O O Hf O O Hf O O Hf O O O Hf O O O O O O Hf Hf O O O O O O O O O O O Hf Hf O O O O O O Hf Hf O O Hf O O Hf Hf Hf O O O O Hf O Hf Hf Hf O Ga Ga O Ga Ga O O Y Ga Ga O O O Y O O O O O", "tags": "11011110011110101111101110110111100101000000001100000110011111001001000012212211222112212211122211111112211121121222122111212212221122222111122111111111111111111111", "positions_angstrom": [[1.26, 2.234, 9.552], [1.839, 8.082, 9.435], [0.545, 3.571, 8.913], [5.269, 7.391, 15.202], [0.311, 4.421, 10.264], [7.979, 2.257, 11.888], [4.332, 1.422, 11.827], [4.433, 6.752, 5.326], [5.133, 9.379, 5.822], [0.436, 8.285, 10.167], [4.858, 5.508, 9.557], [10.401, 4.894, 11.767], [8.994, 0.302, 13.368], [8.955, 9.348, 6.963], [6.257, 8.625, 14.978], [5.259, 4.156, 5.382], [0.89, 4.453, 14.676], [9.755, 7.418, 10.785], [7.25, 6.377, 16.976], [5.22, 1.415, 10.441], [8.836, 4.648, 11.902], [8.358, 6.497, 8.216], [2.673, 9.539, 11.749], [4.981, 2.125, 13.12], [2.917, 2.26, 11.609], [4.256, 7.725, 7.764], [9.005, 6.508, 9.672], [1.963, 6.648, 18.174], [6.817, 6.023, 8.14], [4.015, 10.368, 12.135], [0.073, 6.488, 11.827], [8.631, 8.337, 11.393], [6.164, 0.691, 9.35], [9.848, 2.943, 7.939], [9.446, 10.3, 8.177], [2.182, 8.653, 12.984], [4.066, 5.213, 5.76], [1.471, 1.7, 11.08], [5.896, 3.523, 7.793], [5.955, 1.586, 5.867], [10.474, 4.151, 5.65], [6.244, 3.152, 6.247], [1.408, 8.662, 8.0], [2.59, 8.597, 5.759], [10.284, 9.016, 6.037], [8.441, 7.936, 7.537], [7.529, 3.803, 11.551], [9.382, 0.417, 10.702], [6.064, 0.06, 6.481], [7.864, 3.404, 6.06], [1.165, 8.214, 6.467], [2.559, 4.74, 5.313], [1.379, 4.453, 7.816], [7.538, 1.56, 8.981], [1.551, 0.111, 11.25], [1.242, 4.994, 6.264], [0.971, 6.608, 6.296], [2.433, 6.572, 9.248], [9.264, 1.283, 12.056], [8.481, 0.26, 9.397], [7.106, 9.903, 9.797], [7.016, 4.102, 10.055], [9.262, 3.897, 6.724], [3.867, 6.323, 8.553], [2.989, 8.759, 10.348], [5.434, 0.229, 7.98], [4.122, 8.143, 6.165], [0.678, 4.364, 13.06], [6.134, 4.733, 8.854], [9.126, 5.378, 7.366], [7.634, 10.082, 6.324], [3.843, 5.244, 7.359], [3.833, 0.189, 16.228], [5.523, 7.68, 21.871], [5.522, 10.403, 21.677], [0.158, 7.549, 18.391], [9.022, 7.679, 21.869], [7.274, 5.193, 23.632], [9.02, 6.879, 15.768], [9.566, 5.921, 17.757], [9.025, 10.402, 21.678], [0.272, 2.752, 23.682], [9.022, 3.9, 23.259], [9.156, 10.409, 19.431], [3.869, 2.854, 14.634], [3.771, 5.194, 23.632], [9.02, 2.428, 21.869], [2.048, 4.915, 19.464], [3.772, 8.002, 23.684], [7.272, 2.752, 23.687], [5.307, 10.162, 19.615], [0.536, 9.36, 19.129], [5.383, 4.383, 15.176], [9.024, 9.149, 23.261], [0.273, 8.001, 23.684], [0.273, 10.444, 23.634], [5.535, 0.768, 18.035], [1.97, 0.173, 19.547], [2.959, 1.014, 14.755], [0.18, 6.352, 20.073], [5.729, 8.406, 18.671], [3.461, 9.206, 19.445], [8.313, 5.036, 15.103], [0.271, 5.194, 23.632], [2.023, 3.899, 23.259], [9.277, 4.826, 19.468], [3.803, 6.439, 20.026], [7.67, 2.518, 15.381], [7.272, 10.442, 23.634], [4.765, 5.914, 17.764], [4.467, 2.226, 16.401], [9.024, 5.153, 21.674], [2.629, 0.888, 17.804], [2.023, 10.402, 21.677], [5.523, 5.154, 21.676], [5.523, 2.428, 21.872], [5.868, 3.325, 18.673], [5.523, 3.9, 23.259], [7.272, 6.564, 22.158], [3.82, 1.163, 20.059], [0.518, 5.967, 15.184], [7.242, 6.046, 19.857], [2.023, 2.428, 21.869], [9.636, 7.949, 14.129], [3.772, 2.752, 23.685], [3.772, 1.313, 22.16], [3.896, 2.531, 18.347], [7.273, 8.001, 23.686], [2.022, 5.153, 21.676], [2.023, 9.149, 23.26], [0.203, 1.125, 20.029], [8.465, 3.428, 18.085], [0.272, 6.564, 22.158], [5.523, 9.15, 23.261], [0.271, 1.313, 22.159], [2.022, 7.68, 21.868], [3.772, 10.443, 23.635], [2.493, 3.799, 17.89], [10.447, 8.192, 16.542], [3.713, 7.642, 18.163], [3.762, 3.859, 20.009], [7.272, 1.314, 22.16], [3.772, 6.564, 22.158], [5.327, 5.052, 19.595], [0.055, 3.365, 15.552], [8.94, 3.644, 16.28], [8.554, 8.925, 13.036], [2.478, 4.196, 14.792], [7.257, 7.4, 18.489], [6.971, 3.946, 14.342], [6.473, 4.256, 12.659], [7.685, 8.581, 15.846], [1.355, 7.965, 14.777], [5.665, 5.878, 16.146], [7.15, 1.985, 18.347], [8.674, 8.468, 18.957], [6.798, 8.957, 13.505], [8.456, 0.693, 17.659], [7.89, 0.376, 15.48], [3.095, 8.756, 16.55], [7.294, 0.875, 19.982], [5.68, 10.087, 15.507], [0.382, 3.833, 19.668], [0.179, 2.088, 12.04]]}, "structure_after_r2SCAN": {"cell_angstrom": [10.5, 10.5, 29.0], "elements": "O Si Si O O O Si O O O O Si O Si Si O Si Si O O O Si Si O O O O O O O O O Si O O O Si Si O O O Si O O O O Si O Si O Si O O O O Si O O Si Si O O Si Si O O Si O Si O O O Hf O O Hf O O Hf O O O Hf Hf Hf O O Hf O O Hf O O Hf O O O Hf O O O O O O Hf Hf O O O O O O O O O O O Hf Hf O O O O O O Hf Hf O O Hf O O Hf Hf Hf O O O O Hf O Hf Hf Hf O Ga Ga O Ga Ga O O Y Ga Ga O O O Y O O O O O", "tags": "11011110011110101111101110110111100101000000001100000110011111001001000012212211222112212211122211111112211121121222122111212212221122222111122111111111111111111111", "positions_angstrom": [[1.272, 2.255, 9.562], [1.868, 8.132, 9.439], [0.545, 3.571, 8.913], [5.148, 7.679, 15.09], [0.288, 4.436, 10.262], [7.951, 2.368, 11.896], [4.351, 1.54, 11.808], [4.433, 6.752, 5.326], [5.133, 9.379, 5.822], [0.475, 8.356, 10.196], [4.854, 5.495, 9.556], [10.392, 4.965, 11.748], [8.964, 0.442, 13.33], [8.955, 9.348, 6.963], [6.131, 8.916, 14.861], [5.259, 4.156, 5.382], [0.808, 4.65, 14.67], [9.763, 7.493, 10.758], [7.097, 6.682, 16.909], [5.226, 1.508, 10.413], [8.827, 4.736, 11.93], [8.358, 6.497, 8.216], [2.716, 9.633, 11.725], [4.992, 2.286, 13.084], [2.919, 2.363, 11.612], [4.256, 7.725, 7.764], [9.036, 6.549, 9.661], [1.812, 7.005, 18.113], [6.817, 6.023, 8.14], [4.038, 10.485, 12.127], [0.063, 6.561, 11.816], [8.622, 8.419, 11.329], [6.161, 0.746, 9.33], [9.848, 2.943, 7.939], [9.446, 10.3, 8.177], [2.248, 8.721, 12.951], [4.066, 5.213, 5.76], [1.476, 1.774, 11.101], [5.896, 3.523, 7.793], [5.955, 1.586, 5.867], [10.474, 4.151, 5.65], [6.244, 3.152, 6.247], [1.408, 8.662, 8.0], [2.59, 8.597, 5.759], [10.284, 9.016, 6.037], [8.441, 7.936, 7.537], [7.519, 3.912, 11.543], [9.378, 0.552, 10.668], [6.064, 0.06, 6.481], [7.864, 3.404, 6.06], [1.165, 8.214, 6.467], [2.559, 4.74, 5.313], [1.379, 4.453, 7.816], [7.53, 1.6, 8.916], [1.553, 0.193, 11.314], [1.242, 4.994, 6.264], [0.971, 6.608, 6.296], [2.46, 6.616, 9.295], [9.252, 1.414, 12.02], [8.476, 0.319, 9.369], [7.107, 9.982, 9.827], [7.058, 4.129, 10.029], [9.262, 3.897, 6.724], [3.867, 6.323, 8.553], [3.012, 8.884, 10.307], [5.434, 0.229, 7.98], [4.122, 8.143, 6.165], [0.662, 4.458, 13.059], [6.134, 4.733, 8.854], [9.126, 5.378, 7.366], [7.634, 10.082, 6.324], [3.843, 5.244, 7.359], [3.719, 0.508, 16.125], [5.347, 8.025, 21.782], [5.345, 10.748, 21.589], [0.003, 7.901, 18.304], [8.846, 8.024, 21.781], [7.098, 5.538, 23.543], [8.883, 7.133, 15.684], [9.412, 6.262, 17.694], [8.849, 10.748, 21.589], [0.096, 3.097, 23.593], [8.846, 4.245, 23.17], [8.993, 10.76, 19.333], [3.794, 3.142, 14.5], [3.595, 5.539, 23.544], [8.844, 2.774, 21.781], [1.879, 5.262, 19.369], [3.595, 8.347, 23.596], [7.096, 3.097, 23.599], [5.131, 10.511, 19.528], [0.361, 9.753, 18.943], [5.278, 4.681, 15.072], [8.848, 9.494, 23.172], [0.097, 8.346, 23.595], [0.097, 10.789, 23.546], [5.371, 1.082, 17.93], [1.808, 0.518, 19.438], [2.86, 1.322, 14.643], [0.002, 6.715, 19.994], [5.572, 8.746, 18.611], [3.288, 9.547, 19.367], [8.2, 5.278, 15.073], [0.095, 5.539, 23.544], [1.847, 4.244, 23.17], [9.104, 5.17, 19.388], [3.653, 6.777, 19.947], [7.542, 2.771, 15.351], [7.096, 10.787, 23.546], [4.6, 6.243, 17.669], [4.326, 2.555, 16.297], [8.848, 5.498, 21.586], [2.493, 1.217, 17.706], [1.847, 10.747, 21.589], [5.347, 5.499, 21.588], [5.347, 2.774, 21.783], [5.701, 3.661, 18.573], [5.347, 4.245, 23.17], [7.096, 6.91, 22.07], [3.653, 1.517, 19.967], [0.381, 6.166, 15.126], [7.067, 6.399, 19.783], [1.847, 2.773, 21.781], [9.516, 8.139, 14.033], [3.596, 3.098, 23.596], [3.596, 1.658, 22.072], [3.716, 2.884, 18.226], [7.097, 8.346, 23.598], [1.845, 5.498, 21.587], [1.847, 9.494, 23.171], [0.04, 1.464, 19.951], [8.307, 3.744, 18.035], [0.095, 6.909, 22.069], [5.347, 9.495, 23.172], [0.095, 1.658, 22.071], [1.846, 8.025, 21.779], [3.596, 10.788, 23.547], [2.292, 4.137, 17.803], [10.325, 8.453, 16.432], [3.562, 7.987, 18.078], [3.592, 4.203, 19.903], [7.095, 1.659, 22.072], [3.596, 6.91, 22.07], [5.163, 5.391, 19.498], [-0.048, 3.577, 15.547], [8.828, 3.888, 16.235], [8.441, 9.11, 12.922], [2.4, 4.456, 14.829], [7.102, 7.744, 18.392], [6.875, 4.196, 14.289], [6.432, 4.436, 12.587], [7.557, 8.85, 15.738], [1.215, 8.146, 14.659], [5.525, 6.177, 16.06], [6.97, 2.311, 18.228], [8.513, 8.815, 18.882], [6.691, 9.238, 13.392], [8.287, 1.012, 17.567], [7.798, 0.633, 15.374], [2.986, 9.083, 16.478], [7.117, 1.23, 19.894], [5.562, 10.372, 15.411], [0.211, 4.194, 19.614], [0.18, 2.188, 12.044]]}, "run_times": ["melt and quench of 2 cells with the learned potential PET-MAD, 64 runs (164 atoms): 2,656 to 9,174 s each on 4 vCPUs (AMD EPYC, Intel Xeon).", "r²SCAN relaxation, 128 runs (164 atoms): 116 to 869 s each on 16 vCPUs (AMD EPYC, Intel Xeon).", "HSE06 single point, 4 runs (164 atoms): 796 to 1,583 s each on 16 vCPUs (Intel Xeon)."]}